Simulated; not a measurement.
{"what": "Modifying a surface, as before an etch: added HF, on amorphous HfO₂ with 6.7 OH per nm²", "coverage": "2 HF molecules in the cell, which is 1.7 per nm²", "series": "The coverage changes, through 1, 2, 4, 6 and 8 in the cell.", "method": "Plane-wave PAW DFT in our DFT code, with a smooth cutoff centred on 570 eV, a Γ-centred 2×2 mesh, a dipole correction, and Gaussian smearing of 0.02 eV, extrapolated to zero. Slabs and gases were relaxed in r²SCAN+rVV10. RPBE, rev-vdW-DF2 and HSE06 are single points on the r²SCAN+rVV10 structures and lattice, and of those only rev-vdW-DF2 has dispersion. The cell keeps the untreated lattice, so a modified layer can be strained. Energies have no zero-point, thermal or spin–orbit terms, and none is a barrier. Each slab's energy had a search for lower electronic states, spin-polarised ones included (a lighter one in HSE06). Each gas is the lowest of a few shapes, in each functional's own lowest spin, which needn't be the measured ground state.", "starting_surface": "Hf₂₈H₁₄O₆₃, over 119.5 Å². The slab was cut from a glass that the learned potential PET-MAD-S 1.6 quenched from the melt, and that r²SCAN+rVV10 relaxed to zero stress. Its lower part is held, and carries three split water molecules. That potential placed the water, and annealed the slab, and r²SCAN+rVV10 then chose among several forms. This is one patch of 1.2 nm² of one glass, whose sites differ from each other and from other patches'.", "search": "Basin hopping with short anneals, on the learned potentials PET-MAD-XS and PET-MAD-S (1.6), which have no spin, tried 3,833 structures, with the added atoms on the surface, in its bonds and beneath it. From the lowest, 200 more were tried on another learned potential. The lowest structures with other added elements were also tried here, first on a learned potential. The surface's own atoms could move, but none was added or lost. A structure didn't count if a molecule had come off (but for a hydride that hydrogen bonds hold), if two like added atoms had bonded, if one lay among the held atoms, or if it stood over 6 Å above the starting top. DFT calculated 20 of them and relaxed 14, with PET-MAD-S choosing the optimiser's steps. The lowest in this cell needn't be the real surface's form, nor one that it can reach.", "known_errors": "This surface's values haven't been checked against measurements. On elemental metals, r²SCAN+rVV10 overbound 14 measured adatoms by a mean 12% of their bonds (0.41 eV), and RPBE erred by 5%. Against nine measured enthalpies of reactions among main-group gases, the bare electronic energies were off by a mean 2% (0.16 eV) in r²SCAN+rVV10, 8% in RPBE, 5% in rev-vdW-DF2 and 2% in HSE06. Against four of tungsten's fluorides, which also lack spin–orbit coupling, r²SCAN+rVV10 overbound by a mean 7% (0.9 eV). Removal energies haven't been checked against measurements, and aren't etch rates. They can jump by several eV between coverages, with how well the hole heals. Of about 1,600 whose remaining atoms another calculation also reached, a fifth were over 10% lower with the rest in its lowest known form. RPBE's removal energies can be far below the others'. In one test each on Si, TiN and HfO₂, relaxing the slabs in RPBE at its own volume raised them by 1, 5 and 19% (up to 0.65 eV), which closed under a fifth of that difference. A second search, twice as hard and from another seed, ended over 0.05 eV a cell above or below the first in 3 of 78 plain overlayers, and in 33 of 76 rebuilt layers. Those 33 differed by a median 3% of the mean reaction energy (0.04 eV), and four by over 10%. On the same structures and one k-point, VASP differed from our DFT code by a mean 0.7% in both 173 reaction energies (0.01 eV) and 100 removal energies (0.03 eV). Lower structures can still have been missed. A rebuilt layer's shift of levels depends on the structure that its search ended in, which all the methods share. In 76 such layers a second search moved it by a mean 22% (0.24 eV) in r²SCAN+rVV10, and by up to 2 eV, with a change of sign. It moved 78 plain overlayers' shifts by a mean 4%, and seven of those by 0.05 to 0.5 eV.", "lowest_structure_in_r²SCAN+rVV10": "Back bonds broken in the cell: 3 (2 of them to the starting surface's bridging OH, NHₓ or F). Added atoms that lie beneath a neighbour, other than H on N, O or a halogen: 0. Atoms other than H, N, O, S and halogens that lie over 1.2 Å from the starting places that they best match: 1 Hf (up to 1.5 Å). Still whole: 0 of the 2 HF. New bonds among the surface's own atoms: 2 Hf–O. New bonds to the starting surface's terminal groups aren't counted, though those can take part. Formed, and still on the surface: 1 H₂O (1 bonded to an atom of the surface).", "reaction_energies_eV (negative is downhill)": [{"reaction": "HF(g) → HF(surface, split or whole)", "mean_from_the_starting_surface": {"r²SCAN+rVV10": -1.68, "RPBE": -1.23, "rev-vdW-DF2": -1.53, "HSE06": -1.43}, "methods_on_its_sign": "they agree", "mean_from_1_to_2_in_the_cell": {"r²SCAN+rVV10": -1.6, "RPBE": -1.87, "rev-vdW-DF2": -1.58, "HSE06": -1.72}}], "taking_off_an_atom": {"about": "The energy to take one atom of the surface into the gas, alone or with ligands from within 5 Å. PET-MAD-S ranked up to 12 unlike atoms that have enough within that reach, mostly with only their own and the nearest others, and DFT relaxed what the easiest of those left behind. That had no further search, so each value is an upper bound on its reaction's energy in this cell. A lone atom was taken from a modified site. Bonds and moves are net changes, since a like atom can drop into the hole. Only these products were tried.", "from_this_surface": [{"leaves_as": "H₂O(g)", "its_unpaired_electrons_in_r²SCAN+rVV10": 0, "energy_eV": {"r²SCAN+rVV10": 1.61, "RPBE": 0.96, "rev-vdW-DF2": 1.44, "HSE06": 1.4}, "methods_on_the_sign": "they agree", "bonds_cut": {"Hf–O": 1, "O–H": 1}, "its_ligands": "It had 1 of its 2 ligands, and took 1 from other atoms.", "atoms_tried": 12, "largest_move_of_the_rest_Å": 1.98}]}, "the_modified_layer": {"about": "All in r²SCAN+rVV10, as means over each group. For the surface's own atoms, two numbers are the values before and after the modification. Bonds are judged by distance. A back bond joins two of the starting surface's atoms, other than H and terminal groups, and counts as broken once it's 25% longer or another atom has gone into it. ICOHP (more negative for a stronger covalent bond, and not a bond energy) and the bond order ICOBI come from our DFT code's own, still provisional projection, and compare only between bonds of the same elements. Bader's charges are left out where their basins are in doubt. Löwdin's depend on the projection, and show only trends.", "added_atoms": [{"atoms": "2 F, bonded to 1 Hf", "height_over_those_Å": 1.76, "Bader_charge_e": -0.77, "Löwdin_charge_e": -0.52, "F–Hf": {"length_Å": 1.991, "range_Å": [1.95, 2.03], "ICOHP_eV": -5.85, "ICOBI": 0.65}}, {"atoms": "2 H, bonded to 1 O", "height_over_those_Å": 0.44, "Bader_charge_e": 0.62, "Löwdin_charge_e": 0.42, "H–O": {"length_Å": 0.974, "ICOHP_eV": -9.16, "ICOBI": 0.76}}], "lowest_and_highest_added_atom_over_the_starting_top_Å": [-2.1, -0.06], "mean_distance_to_the_nearest_like_added_atom_Å": {"H": 6.79, "F": 6.11}, "the_surface's_atoms": [{"atoms": "2 Hf, bonded to 1 F of the added atoms", "rise_Å": 0.31, "Bader_charge_e": [2.71, 2.76], "change_of_Löwdin_charge_e": 0.06, "back_bonds_an_atom": {"before": 6.0, "kept": 4.5, "broken": 1.5}, "kept_back_bonds": {"to": "O", "length_Å": [2.107, 2.163], "ICOHP_eV": [-4.81, -4.39], "ICOBI": [0.598, 0.537]}}, {"atoms": "2 O, bonded to 1 H of the added atoms", "rise_Å": 0.15, "Bader_charge_e": [-1.33, -1.31], "change_of_Löwdin_charge_e": 0.06, "back_bonds_an_atom": {"before": 2.5, "kept": 2.0, "broken": 0.5}, "kept_back_bonds": {"to": "Hf", "length_Å": [2.158, 2.306], "ICOHP_eV": [-4.53, -3.08], "ICOBI": [0.569, 0.355]}}], "broken_back_bonds_in_the_cell": 3}, "levels_eV": {"about": "The edges are the highest filled and lowest empty levels on the mesh, from the vacuum over the top face. The whole slab's are often states of its untreated back. They are a thin slab's, which may be surface states, and aren't the bulk's ionisation energy or electron affinity.", "edges": {"r²SCAN+rVV10": {"before": {"whole_slab": [-5.67, -1.39]}, "after": {"whole_slab": [-6.18, -1.75]}}, "HSE06": {"before": {"whole_slab": [-6.37, -1.06]}, "after": {"whole_slab": [-6.88, -1.41]}}}, "rise_of_the_vacuum_level_over_the_held_atoms'_potential": {"r²SCAN+rVV10": 0.33, "RPBE": 0.32, "rev-vdW-DF2": 0.32, "HSE06": 0.34}}, "other_structures": {"others_that_r²SCAN+rVV10_relaxed_to_within_0.01_to_0.2_eV_a_cell": 2, "some_with_other_sites_or_bonds (which needn't be the next lowest)": [{"r²SCAN+rVV10_energy_above_this_one_eV_a_cell": 0.32, "added_atoms": "2 F bonded to 1 Hf; 2 H bonded to 1 O. Broken bonds of the surface's own: 0. New ones: 1."}]}, "structure": {"about": "Relaxed in r²SCAN+rVV10, in Cartesian Å, and without its 64 deepest atoms.", "cell": [[11.045, 0.0, 0.0], [-0.301, 10.819, 0.0], [0.0, 0.0, 32.0]], "added": ["F 4.88 6.98 14.94", "H 6.64 2.01 13.75", "F 8.10 1.21 13.15", "H 0.75 8.88 12.90"], "others": ["H 4.38 4.56 15.28", "O 4.41 4.36 14.34", "H 5.37 3.02 14.15", "O 5.66 2.13 13.80", "H 2.93 8.23 13.63", "H 3.26 3.23 13.59", "H 5.94 10.47 13.38", "O 2.89 7.36 13.22", "Hf 4.64 6.09 13.22", "H 2.55 0.29 13.14", "O 2.94 2.55 12.96", "O 2.94 10.65 12.63", "O 6.49 5.26 12.63", "H 6.69 4.33 12.49", "O 5.77 10.51 12.43", "O 5.84 7.55 12.27", "H 5.71 8.51 12.21", "O 0.82 8.62 11.98", "Hf 4.63 1.48 11.95", "O 0.91 4.98 11.84", "O 3.49 5.48 11.66", "O 9.45 6.80 11.64", "Hf 1.99 6.76 11.43", "Hf 7.84 0.32 11.35", "O 9.55 10.51 11.34", "Hf 7.44 6.58 11.25", "Hf 1.94 3.22 11.16", "O 6.40 2.00 11.07", "O 1.53 1.18 11.03", "O 7.91 8.66 10.87", "O 8.34 4.69 10.76", "Hf 10.00 8.58 10.68", "Hf 2.25 10.13 10.63", "Hf 10.32 5.12 10.61", "O 3.84 2.83 10.61", "O 4.37 0.18 10.46", "O 8.80 1.78 10.27", "O 2.91 8.14 10.26", "O -0.04 3.13 10.26", "O 0.38 6.89 9.99", "Hf 10.71 1.06 9.99"]}, "run_times": ["r²SCAN+rVV10 relaxation of the starting surface in our DFT code, with other functionals' single points (105 atoms): 673 s on 16 vCPUs (AMD EPYC).", "r²SCAN+rVV10 relaxations of a gas in our DFT code, with other functionals' single points, 2 runs (2 to 3 atoms): 800 to 1,851 s each on 8 vCPUs (AMD EPYC).", "relaxations with the treatment undone, on the learned potential PET-MAD-S (1.6): 67 s on 16 vCPUs (Intel Xeon).", "HSE06 single points in our DFT code, from r²SCAN+rVV10's states, 2 runs (105 to 109 atoms): 58 to 86 s each on one H200.", "basin hopping on the learned potentials PET-MAD-XS and PET-MAD-S (1.6), 2 runs (109 atoms): 1,455 to 1,618 s each on 16 vCPUs (AMD EPYC, Intel Xeon).", "random changes to structures, with no calculation: 8 s on 4 vCPUs (AMD EPYC).", "relaxations with a learned potential, and not DFT, 3 runs (109 atoms): 2 to 31 s each on one shared H100.", "r²SCAN+rVV10 relaxations of a coverage's candidates in our DFT code, with other functionals' single points (109 atoms): 6,055 s on 16 vCPUs (Intel Xeon).", "r²SCAN+rVV10 relaxations of the surfaces that products leave behind, in our DFT code, with other functionals' single points (106 atoms): 1,156 s on 16 vCPUs (AMD EPYC)."]}